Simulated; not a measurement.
{"formula": "Sn5F12", "space_group": "P2_1/c", "property": "band gap under pressure", "method": {"name": "r²SCAN, from cells of slightly less and more volume with the shape and atoms relaxed, at 0 K", "program": "dft", "known_error": "In our tests of r²SCAN on nine mostly stiff crystals without moments, the gap's dE/d ln V was on average 1.0 eV from the measured one and its dE/dP 7 meV per GPa, though a soft crystal's error per GPa can be many times that."}, "notes": ["The slopes leave out spin–orbit coupling, which can change them.", "The remaining notes are on the crystal's structure and ground state.", "The gap of a halide in r²SCAN is typically 25 to 35% too narrow, by our tests."], "caution": "Some of these results are doubtful; see the notes after them.", "structure": {"cell": {"a": 8.947, "b": 7.901, "c": 8.061, "beta": 95.1}, "sites": [["Sn", "2a", 0, 0, 0], ["Sn", "4e", 0.2017, 0.0561, 0.5977], ["Sn", "4e", 0.4096, 0.6285, 0.6722], ["F", "4e", 0.0613, 0.1352, 0.1958], ["F", "4e", 0.1407, 0.6805, 0.5892], ["F", "4e", 0.1709, 0.0984, 0.8884], ["F", "4e", 0.3384, 0.555, 0.8995], ["F", "4e", 0.3546, 0.6175, 0.2352], ["F", "4e", 0.3892, 0.2109, 0.6612]], "relaxed_in": "r²SCAN", "starting_structure": "a guess, made by putting other elements into another crystal's structure, and relaxing or resizing it with learned potentials"}, "values": {"gap_slope_with_pressure_meV_per_GPa": null, "gap_slope_with_log_volume_eV": null, "least_direct_gap_slope_with_log_volume_eV": null, "hydrostatic_bulk_modulus_GPa": 10.9}, "ground_state": {"method": "r²SCAN", "program": "dft", "energy_above_hull_meV_per_atom": 8, "band_gap_eV": 3.9, "band_gap_with_spin_orbit_eV": 3.89, "magnetic_order": "none"}, "notes_on_the_results": {"notes": ["With 2% less and more volume (steps of 0.02 in ln V), and the shape and atoms relaxed, the pressure changes by +0.26 and −0.18 GPa, which is a bulk modulus of 10.9 GPa. Each 1% of volume changes a by 0.30%, b by 0.28% and c by 0.46%, and the angles too.", "The r²SCAN gap changes by −4 meV when squeezed and by −7 meV when stretched. Those make no single slope. The squeezed side alone gives a dE/d ln V of 0.19 eV and the stretched side −0.34, and neither counts as a result.", "The least direct gap changes by +8 meV when squeezed and by −19 meV when stretched. Those make no single slope. The squeezed side alone gives a dE/d ln V of −0.38 eV and the stretched side −0.93, and neither counts as a result."]}, "run_times": {"this_property": ["r²SCAN relaxation in a fixed cell, 9 runs (34 atoms, 72 k-points): from 16 s (1 step) to 3.6 min (9 steps) on 16 vCPUs, summing to 11 min.", "r²SCAN single point with band energies, 3 runs (34 atoms, 3×3×3 k-mesh, bands at 47 k-points): 13 to 33 s each on 16 vCPUs, summing to 71 s.", "Together these used 3.3 vCPU-hours."]}}